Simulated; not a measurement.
{"material": "Fm-3m CoSi₂(111) on P-3m1 Ni₂In₃(0001)", "family": "joints between two conductors", "design": {"substrate": "Ni2In3", "film": "CoSi2", "fit": 1}, "method": "One abrupt interface between two stoichiometric slabs in vacuum, at 0 K, with the film strained to the substrate. Each crystal was relaxed beforehand in r²SCAN+rVV10 in VASP. The learned potential PET-MAD ranked its faces and endings, and with D3 chose the arrangement, and but for a ferromagnet set the film's thinning and inner displacements and each slab's far face, which DFT holds as they are. r²SCAN+rVV10 in our DFT code (PAW, 480 eV, dipole correction) relaxed up to 6 Å on each side of the interface, and the same atoms of each slab alone, for up to three pairs of endings. The values are those of the pair with the highest work of separation less what its two cuts cost in the potential.", "check_against_measurements": {"summary": "The works were compared with published values for 30 pairs. The 6 pairs of solid elements, whose values rest on estimated surface energies, were 0.27 J/m² off (root mean square), but the 24 of a metal on a carbide, nitride or boride, mostly measured as liquid drops and then raised by 28% (the median by which the solid metals' calculated surface energies exceed their liquids' measured surface tensions), were 1.3 J/m² too high on average, and their differences hardly beat predicting none (1.15 against 1.26 J/m²). The work functions of 41 faces, nearly all of elements, were 0.31 eV off, and 0.11 eV too low on average. Works between other compounds, and the distance, are unchecked. About a fifth of the library was added after this comparison: most of its magnets, ordered alloys and semimetals, every crystal of over 24 atoms, and those with Pr, Nd or a noble gas.", "properties": {"work of separation": {"bar": "missed, with an error in a change of 1.18 J/m², against a bar of 0.45 and 1.44 for predicting no change", "least_change_taken_as_resolved": "1.45 J/m²"}, "contact potential": {"bar": "missed, with an error in a change of 0.41 eV, against a bar of 0.30 and 0.82 for predicting no change", "least_change_taken_as_resolved": "0.45 eV"}}}, "warnings": ["Nothing tests whether the two crystals would react, or whether this interface could be grown. Other faces, endings or oxygen contents can give very different values."], "caution": "Some of these results are doubtful; see the notes after them.", "substrate": {"formula": "Ni2In3", "space_group": "P-3m1", "lattice_lengths_A": [4.377, 4.377, 5.264], "face": "(0001)", "cells_in_the_ending": 1, "outer_planes_before_relaxing": "In, Ni at 1.1 Å, In at 1.9 Å, Ni at 2.6 Å", "bare_work_function_eV": 4.35}, "film": {"formula": "CoSi2", "space_group": "Fm-3m", "lattice_lengths_A": [5.308, 5.308, 5.308], "face": "(111)", "cells_in_the_ending": 1, "outer_planes_before_relaxing": "Si, Co at 0.8 Å, Si at 1.5 Å", "bare_work_function_eV": 5.2}, "fit": "4 cells of CoSi₂(111) on 3 of Ni₂In₃(0001), with [1-10] along [1-100], in 49.8 Å² and 93 atoms; the film is strained by +1.0% and +1.0% in the plane and −0.6% along its normal", "values": {"work_of_separation_J_per_m2": 2.05, "shortest_distance_across_A": 2.45, "contact_potential_eV": 0.85}, "standard_errors": {}, "definitions": {"work_of_separation_J_per_m2": "The energy to part the interface into two relaxed slabs, with the film still strained.", "shortest_distance_across_A": "The shortest distance between an atom of the substrate and one of the film.", "contact_potential_eV": "The film's work function less the substrate's, on the bare faces that join."}, "search": ["the learned potential PET-MAD, with D3's dispersion, relaxed 32 placings, and has a work of separation of 2.00 J/m² for this one", "Ni₂In₃ ends, before relaxing and in one cell of its face, in In, Ni at 1.1 Å, In at 1.9 Å, Ni at 2.6 Å", "CoSi₂ ends, before relaxing and in one cell of its face, in Si, Co at 0.8 Å, Si at 1.5 Å"], "other_endings": [], "bonding": "shortest distance across 2.45 Å (Co–Ni, the film's atom first); contacts within 1.17 times their covalent radii and 0.7 Å of both atoms' shortest: Co–Ni 2.0 per nm² at 2.45 Å, Si–Ni 4.0 per nm² at 2.55–2.66 Å, Si–In 8.0 per nm² at 2.57–2.89 Å, Co–In 6.0 per nm² at 2.64–2.72 Å", "structure": {"cell_A": [[0.0, 7.581, 0.0], [-6.566, -3.791, 0.0], [0.0, 0.0, 40.32]], "symbols": "In Ni In Ni In In Ni In Ni In In Ni In Ni In In Ni In Ni In In Ni In Ni In In Ni In Ni In In Ni In Ni In In Ni In Ni In In Ni In Ni In Si Co Si Si Co Si Si Co Si Si Co Si Si Co Si Si Co Si Si Co Si Si Co Si Si Co Si Si Co Si Si Co Si Si Co Si Si Co Si Si Co Si Si Co Si Si Co Si", "substrate_atoms": 45, "positions_from_the_learned_potential_A": [[-4.37, 2.53, 6.89], [-2.18, 1.26, 7.97], [-4.38, -0.0, 8.68], [-4.38, 2.53, 9.54], [-2.19, 1.26, 10.58], [-4.38, 2.53, 12.13], [-2.19, 1.26, 13.25], [-4.38, -0.0, 13.99], [-4.38, 2.53, 14.74], [-2.19, 1.26, 15.86], [-4.36, 2.52, 17.3], [-2.19, 1.36, 18.51], [-4.17, -0.12, 19.37], [-4.41, 2.52, 19.73], [-2.21, 1.7, 21.1], [-6.56, -1.26, 6.89], [-4.37, 5.05, 7.97], [-6.56, 3.79, 8.68], [-6.57, -1.26, 9.54], [-4.38, 5.05, 10.58], [-0.0, 2.53, 12.13], [-4.38, -2.53, 13.25], [0.0, 0.0, 13.99], [-0.0, 2.53, 14.74], [-4.38, -2.53, 15.86], [-6.56, -1.25, 17.38], [-4.44, -2.56, 18.52], [-0.19, -0.1, 19.25], [-0.01, 2.52, 19.93], [-4.81, 4.78, 21.12], [-2.18, 6.32, 6.89], [-6.56, 1.26, 7.97], [-2.19, 3.79, 8.68], [-2.19, 6.32, 9.54], [-6.57, 1.26, 10.58], [-2.19, 6.32, 12.13], [-6.57, 1.26, 13.25], [-2.19, 3.79, 13.99], [-2.19, 6.32, 14.74], [-6.57, 1.26, 15.86], [-2.2, -1.27, 17.41], [-6.49, 1.21, 18.52], [-2.2, 4.04, 19.37], [-2.44, -1.39, 21.45], [-6.2, 1.05, 21.12], [-1.06, 4.34, 33.43], [-2.15, 2.44, 32.83], [-6.53, -1.35, 32.08], [-2.15, 2.45, 30.54], [-6.53, -1.34, 29.78], [-1.05, 4.34, 29.04], [-6.52, -1.34, 27.5], [-1.06, 4.32, 26.76], [-2.15, 2.44, 25.97], [-1.04, 4.29, 24.49], [-2.16, 2.42, 23.64], [-6.53, -1.32, 22.92], [-1.06, 0.55, 33.43], [-2.15, 6.23, 32.83], [-6.53, 2.44, 32.08], [-2.15, 6.24, 30.54], [-6.53, 2.45, 29.78], [-1.05, 0.55, 29.04], [-6.52, 2.45, 27.49], [-1.04, 0.57, 26.75], [-2.15, 6.24, 26.09], [-1.04, 0.62, 24.48], [-2.13, 6.25, 23.89], [-0.01, 6.32, 23.2], [-4.34, 2.44, 33.43], [-5.43, 0.54, 32.83], [-3.24, 0.55, 32.08], [-5.43, 0.55, 30.54], [-3.24, 0.55, 29.78], [-4.34, 2.45, 29.04], [-3.24, 0.57, 27.49], [-4.34, 2.45, 26.72], [-5.44, 0.56, 25.98], [-4.33, 2.46, 24.41], [-5.46, 0.56, 23.66], [-3.27, 0.41, 23.09], [-4.34, -1.35, 33.43], [-5.43, 4.34, 32.83], [-3.24, 4.34, 32.08], [-5.43, 4.34, 30.54], [-3.24, 4.34, 29.78], [-4.34, -1.34, 29.04], [-3.25, 4.34, 27.49], [-4.35, -1.33, 26.76], [-5.43, 4.35, 25.98], [-4.38, -1.33, 24.5], [-5.4, 4.39, 23.66], [-3.12, 4.41, 23.08]], "relaxed_positions_A": [[-4.37, 2.53, 6.89], [-2.18, 1.26, 7.97], [-4.38, -0.0, 8.68], [-4.38, 2.53, 9.54], [-2.19, 1.26, 10.58], [-4.38, 2.53, 12.13], [-2.19, 1.26, 13.25], [-4.38, 0.0, 13.99], [-4.38, 2.53, 14.74], [-2.19, 1.26, 15.86], [-4.37, 2.52, 17.31], [-2.2, 1.36, 18.53], [-4.19, -0.13, 19.4], [-4.41, 2.51, 19.74], [-2.21, 1.65, 21.1], [-6.56, -1.26, 6.89], [-4.37, 5.05, 7.97], [-6.56, 3.79, 8.68], [-6.57, -1.26, 9.54], [-4.38, 5.05, 10.58], [0.0, 2.53, 12.13], [-4.38, -2.53, 13.25], [0.0, 0.0, 13.99], [0.0, 2.53, 14.74], [-4.38, -2.53, 15.86], [-6.57, -1.25, 17.41], [-4.45, -2.57, 18.54], [-0.18, -0.1, 19.26], [-0.02, 2.51, 19.99], [-4.78, 4.79, 21.12], [-2.18, 6.32, 6.89], [-6.56, 1.26, 7.97], [-2.19, 3.79, 8.68], [-2.19, 6.32, 9.54], [-6.57, 1.26, 10.58], [-2.19, 6.32, 12.13], [-6.57, 1.26, 13.25], [-2.19, 3.79, 13.99], [-2.19, 6.32, 14.74], [-6.57, 1.26, 15.86], [-2.21, -1.27, 17.44], [-6.48, 1.2, 18.53], [-2.2, 4.01, 19.37], [-2.4, -1.42, 21.39], [-6.29, 1.07, 21.11], [-1.05, 4.35, 33.44], [-2.15, 2.45, 32.83], [-6.52, -1.34, 32.08], [-2.14, 2.46, 30.54], [-6.52, -1.33, 29.79], [-1.05, 4.36, 29.04], [-6.51, -1.32, 27.49], [-1.05, 4.34, 26.76], [-2.15, 2.46, 25.98], [-1.05, 4.31, 24.49], [-2.15, 2.42, 23.64], [-6.53, -1.32, 22.88], [-1.05, 0.56, 33.44], [-2.15, 6.24, 32.83], [-6.52, 2.46, 32.08], [-2.14, 6.25, 30.54], [-6.52, 2.46, 29.79], [-1.05, 0.57, 29.04], [-6.51, 2.46, 27.48], [-1.03, 0.58, 26.76], [-2.14, 6.26, 26.06], [-1.02, 0.61, 24.48], [-2.12, 6.26, 23.83], [0.01, 6.33, 23.2], [-4.34, 2.46, 33.44], [-5.43, 0.56, 32.83], [-3.24, 0.56, 32.08], [-5.43, 0.57, 30.54], [-3.24, 0.56, 29.79], [-4.33, 2.46, 29.04], [-3.23, 0.58, 27.48], [-4.33, 2.47, 26.72], [-5.43, 0.57, 25.98], [-4.32, 2.47, 24.43], [-5.48, 0.58, 23.66], [-3.28, 0.43, 23.1], [-4.34, -1.33, 33.44], [-5.43, 4.35, 32.83], [-3.24, 4.35, 32.08], [-5.43, 4.36, 30.54], [-3.24, 4.36, 29.79], [-4.33, -1.33, 29.04], [-3.24, 4.36, 27.48], [-4.34, -1.31, 26.76], [-5.42, 4.37, 25.98], [-4.36, -1.32, 24.5], [-5.38, 4.4, 23.66], [-3.11, 4.4, 23.09]], "largest_force_eV_per_A": 0.026}, "notes_on_the_results": {"warnings": ["The interface has rearranged, moving an atom of Ni in Ni₂In₃ by 1.4 Å. The work includes that, and another search could end elsewhere."]}, "run_times": ["structure search with the learned potential PET-MAD and D3 (93 atoms): 156 s on 16 vCPUs (AMD EPYC).", "r²SCAN+rVV10 relaxation of a slab in our DFT code, 3 runs (45 to 93 atoms): 40 to 277 s each on 16 vCPUs (AMD EPYC, Intel Xeon).", "r²SCAN+rVV10 single point of a slab in our DFT code, 3 runs (45 to 93 atoms): 41 to 233 s each on 16 vCPUs (AMD EPYC)."]}